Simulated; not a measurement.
{"formula": "C7H5FN3S4", "space_group": "P-42_1m", "property": "orbital make-up of the electronic states", "method": {"name": "r²SCAN+rVV10, with Löwdin's projections of the states", "program": "our DFT code", "known_error": "In our tests on 61 crystals, our DFT code and VASP agreed within 0.05 eV on a centre and 1 point on a share nine times in ten, but another choice of orbitals often changes a share by 10 to 60% of itself, and typically moves a centre by 0.1 eV, or by 0.3 for an early metal's d and 0.7 for a metal's p."}, "notes": ["Our DFT code projects the states on free atoms' orbitals, made orthogonal by Löwdin's method, and our own script averages over energy, so counts and shares are approximate.", "A shell's centre is the mean energy of the middle 80% of its filled states, over all its element's atoms, and its marks are the means around their 10% and 90% points. Its count includes its share of the bonds, so a formally empty shell has one too.", "Energies are from the valence-band top, and states are counted down to −12 eV. A shell may have gaps between its marks, so its centre is a mean and needn't be a level. Weight in a distant band can pull a mark far out, and the centre too.", "The shares of the highest filled and the lowest empty state are means over any states that are degenerate with them. Those within 0.3 eV can differ, since a flatter band nearby can outweigh that state.", "The rest of the states lies in shells that aren't named, such as most elements' outer s, or in no orbital, as between the atoms.", "The remaining notes are on the crystal's structure and ground state.", "r²SCAN+rVV10 can choose the wrong magnetic order, or give one to a crystal that really has none."], "caution": "Some of these results are doubtful; see the notes after them.", "values": {"filled_shells": {"C 2p": {"electrons_per_atom": 2.4, "centre_eV": -6.96, "lower_mark_eV": -10.8, "upper_mark_eV": -3.5}, "H 1s": {"electrons_per_atom": 0.6, "centre_eV": -6.43, "lower_mark_eV": -10.0, "upper_mark_eV": -4.9}, "N 2p": {"electrons_per_atom": 3.2, "centre_eV": -5.62, "lower_mark_eV": -9.5, "upper_mark_eV": -2.3}, "S 3p": {"electrons_per_atom": 3.6, "centre_eV": -5.01, "lower_mark_eV": -8.5, "upper_mark_eV": -1.5}, "F 2p": {"electrons_per_atom": 5.0, "centre_eV": -8.06, "lower_mark_eV": -10.8, "upper_mark_eV": -5.5}}, "shares_within_0.3_eV_of_the_valence_band_top_percent": {"S 3p": 52, "C 2p": 26, "N 2p": 18, "the rest": 4}, "shares_within_0.3_eV_of_the_conduction_band_bottom_percent": {"S 3p": 48, "C 2p": 27, "N 2p": 21, "the rest": 5}, "shares_of_the_highest_filled_state_percent": {"S 3p": 50, "C 2p": 26, "N 2p": 19, "the rest": 5}, "shares_of_the_lowest_empty_state_percent": {"S 3p": 47, "C 2p": 28, "N 2p": 20, "the rest": 5}, "other_spins_edge_below_the_valence_band_top_eV": 0.65, "other_spins_edge_above_the_conduction_band_bottom_eV": 1.02, "top_and_bottom_have_opposite_spins": true}, "structure": {"cell": {"a": 15.644, "c": 3.964}, "sites": [["C", "4e", 0.1274, 0.6274, 0.023], ["C", "4e", 0.1865, 0.6865, 0.8279], ["C", "4e", 0.346, 0.846, 0.4259], ["C", "8f", 0.126, 0.2652, 0.6607], ["C", "8f", 0.1808, 0.2104, 0.8526], ["H", "4e", 0.0899, 0.5899, 0.8439], ["H", "8f", 0.083, 0.6637, 0.1797], ["H", "8f", 0.1492, 0.7298, 0.6708], ["N", "4e", 0.2408, 0.7408, 0.0411], ["N", "8f", 0.1321, 0.8422, 0.0767], ["S", "8f", 0.0295, 0.2208, 0.543], ["S", "8f", 0.0645, 0.1021, 0.7715], ["F", "4e", 0.3972, 0.8972, 0.6082]], "relaxed_in": "r²SCAN+rVV10", "starting_structure": "a measured one from the Crystallography Open Database"}, "ground_state": {"method": "r²SCAN+rVV10", "program": "our DFT code", "energy_above_hull_meV_per_atom": 313, "magnetic_order": "ferromagnetic", "kind_of_order_is_decided_in_this_method": false}, "notes_on_the_results": {"notes": ["What a shell has below the lowest energy that is counted, as in the 2s bands of N, O and F, is left out, so its count can be short. That limit may run through a band here, so the marks and centres of C 2p, H 1s and F 2p may depend on it.", "The remaining notes are on the crystal's structure and ground state.", "Its volume ends 6% smaller than in the measured structure from which it began. The calculation leaves out thermal and zero-point expansion.", "The magnetic order is undecided, since a rougher run with opposed spins, which are slight within the atomic spheres, ended near or below parallel spins and wasn't followed up.", "In r²SCAN+rVV10, a gap as narrow as this crystal's is often half the real one, or less."]}, "run_times": {"this_property": ["Our DFT code, r²SCAN+rVV10 single point with density of states (80 atoms, 72 k-points, 224-point k-mesh for the density of states, spin-polarised): 26 min on 16 vCPUs (Intel Xeon)."]}}